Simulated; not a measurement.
{"formula": "Cu6Sn5", "space_group": "C2/c", "property": "the elastic constants, and the bulk, shear and Young's moduli", "method": {"name": "small strains, starting from the crystal as relaxed in PBEsol", "program": "our DFT code", "run_in": "PBEsol", "as_run": ["Our DFT code strained the relaxed crystal, in PBEsol."], "in_general": "The cell is strained slightly along each independent direction, its atoms are relaxed, and the elastic constants are read from the stresses, in the ground state's own method and magnetic order. The moduli are Hill's means for a dense polycrystal at 0 K. They say how a perfect crystal gives at first, and nothing of when it yields or breaks. Our DFT code, VASP or ABINIT gives the forces and stresses, and our own scripts fit the constants to them. Outside our DFT code they also relax the atoms, and they correct VASP's stress for its cutoff."}, "notes": ["Our DFT code strained the relaxed crystal, in PBEsol."], "values": {"bulk_modulus_in_GPa": 97, "shear_modulus_in_GPa": 42, "Young's_modulus_in_GPa": 110}, "structure": {"cell": {"a": 10.916, "b": 7.238, "c": 9.781, "beta": 98.63}, "sites": [["Cu", "4a", 0, 0, 0], ["Cu", "4e", 0, 0.1602, 0.25], ["Cu", "8f", 0.1015, 0.4724, 0.2036], ["Cu", "8f", 0.1934, 0.0046, 0.8903], ["Sn", "4e", 0, 0.7992, 0.25], ["Sn", "8f", 0.108, 0.3373, 0.4714], ["Sn", "8f", 0.2136, 0.1545, 0.1425]], "relaxed_in": "PBEsol", "starting_structure": "a measured one from the Crystallography Open Database"}, "notes_on_the_results": {"notes": ["Elastic constants in GPa (atoms relaxed under strains of about 2%, x along a and y in the plane of a and b): C₁₁ = 163, C₁₂ = 68.0, C₁₃ = 63.6, C₂₂ = 157, C₂₃ = 70.2, C₃₃ = 147, C₄₄ = 35.6, C₅₅ = 44.9, C₆₆ = 41.7, C₁₅ = −7.2, C₂₅ = 5.7, C₃₅ = 0.3, C₄₆ = −1.1.", "A polycrystal, by Hill's mean: bulk modulus 96.7 GPa, shear modulus 41.8 GPa, Young's modulus 110 GPa, Poisson's ratio 0.31."]}, "run_times": {"this_calculation": ["Our DFT code, PBEsol relaxation in a fixed cell for the elastic constants, 8 runs (22 atoms, 384 k-points): from 1.9 min (4 steps) to 6.2 min (5 steps) on 16 vCPUs (AMD EPYC), summing to 28 min."]}}